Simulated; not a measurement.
{"formula": "ZnNiFeO(PO4)2", "space_group": "Pnma", "property": "orbital make-up of the electronic states", "method": {"name": "r²SCAN+U (U = 2.4 eV on Ni and 2.5 eV on Fe), with Löwdin's projections of the states", "program": "our DFT code", "known_error": "In our tests on eleven compounds of Cr to Ni, VASP's U, which acts on other orbitals than our DFT code's, gave the d states 1 to 9 points more of the valence edge, in one made the lowest empty state another band's, and moved the d states' centre up by up to 0.4 eV and the anion's p down by up to 0.6 in the five where those were compared, while another choice of orbitals often changes a share by 10 to 60% of itself."}, "notes": ["Our DFT code projects the states on free atoms' orbitals, made orthogonal by Löwdin's method, and our own script averages over energy, so counts and shares are approximate.", "A shell's centre is the mean energy of the middle 80% of its filled states, over all its element's atoms, and its marks are the means around their 10% and 90% points. Its count includes its share of the bonds, so a formally empty shell has one too.", "What a shell has below the lowest energy that is counted, as in the 2s bands of N, O and F, is left out, so its count can be short.", "In our tests against measurement (in arXiv:1505.05245 and arXiv:2007.11150), r²SCAN put the d states of Zn and Cd 1.6 to 3.2 eV too high.", "Energies are from the valence-band top, and states are counted down to −12 eV, or −17 for Zn 3d. A shell may have gaps between its marks, so its centre is a mean and needn't be a level. Weight in a distant band can pull a mark far out, and the centre too.", "The U lowers the filled states of the shell that it acts on and raises the empty ones, so these figures depend on its size.", "The shares of the highest filled and the lowest empty state are means over any states that are degenerate with them. Those within 0.3 eV can differ, since a flatter band nearby can outweigh that state.", "The rest of the states lies in shells that aren't named, such as most elements' outer s, or in no orbital, as between the atoms. Most metals' empty p shells aren't projected on, so their neighbours' counts and shares take in part of that weight.", "The remaining notes are on the crystal's structure and ground state.", "In our tests on oxides, the gap in r²SCAN with a U missed measured ones by 0.5 eV on average, and was about as often too wide as too narrow.", "r²SCAN+U can choose the wrong magnetic order, or give one to a crystal that really has none."], "caution": "The crystal's structure or ground state is in some doubt; see the notes after the results.", "structure": {"cell": {"a": 13.978, "b": 6.153, "c": 7.258}, "sites": [["Zn", "4c", 0.2147, 0.25, 0.0707], ["Ni", "4a", 0, 0, 0], ["Fe", "4c", 0.118, 0.25, 0.6434], ["P", "4c", 0.3062, 0.25, 0.6226], ["P", "4c", 0.4273, 0.25, 0.1431], ["O", "4c", 0.0024, 0.25, 0.5045], ["O", "4c", 0.0516, 0.25, 0.8687], ["O", "4c", 0.2309, 0.25, 0.4676], ["O", "4c", 0.2462, 0.25, 0.8024], ["O", "4c", 0.475, 0.25, 0.3343], ["O", "8d", 0.1351, 0.536, 0.1135], ["O", "8d", 0.1428, 0.5596, 0.6296]], "relaxed_in": "r²SCAN+U (U = 2.4 eV on Ni and 2.5 eV on Fe)", "starting_structure": "a calculated one from the Materials Project"}, "values": {"filled_shells": {"Zn 3d": {"electrons_per_atom": 10.0, "centre_eV": -5.03, "lower_mark_eV": -6.0, "upper_mark_eV": -3.5}, "Ni 3d": {"electrons_per_atom": 8.1, "centre_eV": -3.16, "lower_mark_eV": -5.7, "upper_mark_eV": -1.3}, "Fe 3d": {"electrons_per_atom": 5.6, "centre_eV": -5.84, "lower_mark_eV": -7.8, "upper_mark_eV": -2.0}, "P 3p": {"electrons_per_atom": 1.0, "centre_eV": -5.65, "lower_mark_eV": -7.4, "upper_mark_eV": -2.8}, "O 2p": {"electrons_per_atom": 5.1, "centre_eV": -3.43, "lower_mark_eV": -7.1, "upper_mark_eV": -0.8}}, "shares_within_0.3_eV_of_the_valence_band_top_percent": {"O 2p": 75, "Fe 3d": 14, "Ni 3d": 6, "the rest": 4}, "shares_within_0.3_eV_of_the_conduction_band_bottom_percent": {"O 2p": 67, "Ni 3d": 20, "Fe 3d": 8, "P 3p": 1, "the rest": 4}, "shares_of_the_highest_filled_state_percent": {"O 2p": 76, "Fe 3d": 14, "Ni 3d": 6, "the rest": 3}, "shares_of_the_lowest_empty_state_percent": {"O 2p": 65, "Ni 3d": 24, "Fe 3d": 6, "P 3p": 1, "the rest": 5}}, "ground_state": {"method": "r²SCAN+U", "program": "our DFT code", "energy_above_hull_meV_per_atom": 91, "magnetic_order": "antiferromagnetic"}, "notes_on_the_results": {"notes": ["The remaining notes are on the crystal's structure and ground state.", "The electrons with a U may settle in several states, and this is the lowest that a search found in this cell."]}, "run_times": {"this_property": ["Our DFT code, r²SCAN+U single point with density of states (112 atoms, 45 k-points, 144-point k-mesh for the density of states, spin-polarised): 91 min on 16 vCPUs (Intel Xeon)."]}}